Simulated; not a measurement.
{"formula": "LiEu2Ge3", "space_group": "Pnnm", "property": "Bader charges", "method": {"name": "r²SCAN, with Bader's analysis of the density", "program": "our DFT code", "known_error": "In our tests on over 100 crystals, our DFT code's and VASP's mean charges of an element differed by 0.01 e in the median, and by about 0.3 e at most, in perchlorates, where our DFT code's match a calculation with all the electrons."}, "notes": ["Sites are numbered by element in the order of the structure's list, and are given only where an element's atoms differ by 0.05 e or more.", "A Bader charge is not an oxidation state: in a salt it's usually smaller, and in an alloy it also counts how the atoms share the space.", "Our own script averages the atoms' charges, and gives any maximum of the density on a bond between two like atoms of a non-metal or metalloid to those atoms.", "Electrons between the atoms, as in an electride, count as an atom's unless the density has a maximum there.", "The remaining notes are on the crystal's structure and ground state.", "r²SCAN puts Eu's filled 4f levels too high, which narrows the gap of a compound of divalent Eu or closes it, and its volume can be 5% too small.", "r²SCAN can choose the wrong magnetic order in a metal."], "caution": "The crystal's structure or ground state is in some doubt; see the notes after the results.", "structure": {"cell": {"a": 10.889, "b": 11.54, "c": 4.478}, "sites": [["Li", "4g", 0.1396, 0.2168, 0], ["Eu", "4g", 0.1779, 0.9302, 0], ["Eu", "4g", 0.4487, 0.1487, 0], ["Ge", "4g", 0.1109, 0.4566, 0], ["Ge", "4g", 0.2454, 0.6407, 0], ["Ge", "4g", 0.4713, 0.6028, 0]], "relaxed_in": "r²SCAN", "starting_structure": "a measured one from the Crystallography Open Database"}, "values": {"mean_charges_e": {"Li": 0.85, "Eu": 1.29, "Ge": -1.14}, "charges_of_unlike_sites_e": {"Eu1": 1.32, "Eu2": 1.26, "Ge1": -1.18, "Ge2": -1.14, "Ge3": -1.11}, "mean_basin_volumes_Å3": {"Li": 3.9, "Eu": 21.7, "Ge": 31.1}}, "ground_state": {"method": "r²SCAN", "program": "our DFT code", "energy_above_hull_meV_per_atom": 4, "magnetic_order": "antiferromagnetic", "kind_of_order_is_decided_in_this_method": false}, "notes_on_the_results": {"notes": ["The remaining notes are on the crystal's structure and ground state.", "The magnetic order is undecided, since the lowest states are too close to rank with confidence."]}, "run_times": {"this_property": ["Our DFT code, r²SCAN single point with Bader charges (24 atoms, 192 k-points, spin-polarised): 4.9 min on 16 vCPUs (AMD EPYC)."]}}